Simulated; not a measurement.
{"formula": "Ba4La3YTe8", "space_group": "R-3m", "property": "electric field gradients and quadrupole couplings", "method": {"name": "r²SCAN+rVV10", "program": "dft", "known_error": "In our tests on 74 crystals, 83 quadrupole couplings of various elements lay typically 10% from the measured ones, and within 25% four times in five, though small ones can be far off."}, "notes": ["The gradients are for atoms at rest. Vzz is the tensor's principal value of largest size. A coupling is the size of eQVzz/h, for the isotope's tabulated quadrupole moment Q (Stone, IAEA, INDC(NDS)-0833, 2021). A site's number counts its element's sites in the structure's order.", "Spin–orbit coupling is left out, which can move the gradients at and beside Te. In our tests it moved some heavy elements' by next to nothing, and Bi's in Bi₂Se₃ by over half."], "caution": "Some of these results are doubtful; see the notes after them.", "structure": {"cell": {"a": 9.325, "c": 23.56}, "sites": [["Ba", "3a", 0, 0, 0], ["Ba", "9e", 0.5, 0, 0], ["La", "9d", 0.5, 0, 0.5], ["Y", "3b", 0, 0, 0.5], ["Te", "6c", 0, 0, 0.2437], ["Te", "18h", 0.1623, 0.8377, 0.5751]], "relaxed_in": "r²SCAN+rVV10", "starting_structure": "a calculated one from the Alexandria database"}, "values": {"sites": {"Ba1": {"Vzz_1e21_V_per_m2": -1.88, "asymmetry": 0.0, "isotope": "137Ba", "quadrupole_coupling_size_MHz": 10.7, "highest_NQR_line_MHz": 5.37}, "Ba2": {"Vzz_1e21_V_per_m2": -2.29, "asymmetry": 0.4, "isotope": "137Ba", "quadrupole_coupling_size_MHz": 13.1, "highest_NQR_line_MHz": 6.71}, "La": {"Vzz_1e21_V_per_m2": 1.04, "asymmetry": 0.22, "Vzz_axis": "at 48° to its shortest bond (to Te)", "isotope": "139La", "quadrupole_coupling_size_MHz": 5.18, "highest_NQR_line_MHz": 1.1}, "Y": {"Vzz_1e21_V_per_m2": -0.14, "asymmetry": 0.0}, "Te1": {"Vzz_1e21_V_per_m2": null}, "Te2": {"Vzz_1e21_V_per_m2": 5.33, "asymmetry": 0.0}}}, "ground_state": {"method": "r²SCAN+rVV10", "program": "dft", "energy_above_hull_meV_per_atom": 32, "magnetic_order": "none"}, "notes_on_the_results": {"notes": ["In 10²¹ V/m², Vzz comes out as −0.15 (asymmetry 0.00) at Te1. That isn't given as a value, since it changes much with the k-points.", "At Ba1, Ba2, Y and Te2, a coarser mesh of k-points may change the gradient by up to a quarter, or by 0.04 × 10²¹ V/m² where it is small."]}, "run_times": {"this_property": ["r²SCAN+rVV10 single point with electric field gradients, 2 runs (16 atoms): 13 s (196 k-points) and 17 s (7×7×7 k-mesh) on 16 vCPUs (AMD EPYC)."]}}